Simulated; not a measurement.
{"material": "amorphous SiO₂/largely crystalline HfO₂ with an oxide layer of 75% Nb and 25% Sr", "family": "dipole layers between amorphous silica and largely crystalline hafnia", "design": {"dopant": "Sr", "codopant": "Nb", "share": 75}, "added_cations_1e14_per_cm2": {"Nb": 5.44, "Sr": 1.81}, "method": "Learned potentials made this structure. NEP89 quenched the two films, and PET-MAD relaxed them, and then, with every mass set to 25 u, melted the middle of the stack at 5000 K, held it at 3200 K for 4.5 ps, cooled it to 1400 K in 9 ps and then to 100 K, and relaxed it. r²SCAN at 500 eV (PAW, Γ point, dipole correction) then relaxed it for up to 12 steps, towards 0.12 eV/Å. Atoms tagged 0 stayed where the potentials put them, and those tagged 2 moved as one body. The undoped stacks' and crystalline oxides' values were calculated beforehand in the DFT code, with the same PAW files. A threshold shift is the vacuum step of a blank, which is the same stack with a layer of HfO₂, less this stack's.", "check_against_measurements": "This method missed its check: for six elements, differences between mean shifts were 0.32 V off, where 0.25 was allowed and predicting no change gives 0.44. That supports a large change's direction, and not its size. The other quantities are unchecked. No measured shift was compared for Nb. Measured with Sr alone, in other stacks: the most negative of five caps of unknown dose (Kirsch et al., Applied Physics Letters, 2008), whose shifts were 0.25 to 0.6 V in size (Sivasubramani et al., VLSI Symposium 2007).", "limits": "There is no silicon channel, gate metal or fixed charge, and the layer was put at the interface by hand. The potentials have no explicit long-range electrostatics. PET-MAD's energies favour large dipoles more than r²SCAN's do, so it probably exaggerates differences between layers. The slab's free faces can set its gap. The melt's height is fixed by an assumed volume for each oxide, which the added thickness mostly repeats.", "note": "This is one small glass. Its step scatters from glass to glass by 0.6 to 1.2 V, depending on the layer, so only the mean of many is a prediction. A state's shares are as the DFT code divides it among the atoms, and another division would give other shares.", "zero_of_the_shifts": "The blank only adds HfO₂ to HfO₂, which should shift nothing, yet its vacuum step lies 0.26 ± 0.05 V from that of the stack with no layer, for an unknown cause. So the zero of these shifts is unsure by about that much, and those from the blank were mostly more negative than the measured ones.", "threshold_shift_of_all_cells_V": {"mean": -0.516, "standard_error": 0.071, "cells": 128, "mean_from_the_stack_with_no_layer": -0.252}, "r2SCAN": {"vacuum_step_hafnia_less_silica_eV": -2.254, "slab_gap_eV": 2.28, "highest_filled_state_shares": {"O": 0.94, "Si": 0.04, "Hf": 0.0, "Nb": 0.01, "Sr": 0.01}, "lowest_empty_state_shares": {"O": 0.31, "Si": 0.0, "Hf": 0.02, "Nb": 0.66, "Sr": 0.0}, "threshold_shift_V": 0.61, "largest_force_left_eV_per_angstrom": 0.249, "dopants": {"Nb": {"effective_coordination_number": 4.21, "oxygen_bond_angstrom": 1.905, "share_of_its_oxygens_on_Si": 0.3, "share_of_its_oxygens_on_Hf": 0.39}, "Sr": {"effective_coordination_number": 5.34, "oxygen_bond_angstrom": 2.511, "share_of_its_oxygens_on_Si": 0.33, "share_of_its_oxygens_on_Hf": 0.25}}, "Si_O_Si_bridges": 44, "oxygens_on_one_Si": 8, "O_O_bonds": 0}, "structure_from_the_learned_potentials": {"cell_angstrom": [10.5, 10.5, 29.0], "elements": "O Si Si O O Si Si O O Si O O Si O O O O O Si O O O O O O O O O Si O O Si O O O Si Si O O O Si O O O Si O O Si O O Si Si Si O Si O O O O Si O O Si Si Si O Si Si O O O O O O Hf O Hf Hf O O O O Hf Hf O Hf O O O O O O Hf Hf O O Hf Hf O O Hf O O Hf Hf O O O O Hf Hf O O Hf O O Hf O O O O O Hf O O Hf O Hf O Hf O O O O Hf O O O Hf O O O O Hf O O Nb O O Sr O O Nb O O O Nb O Nb O Nb O Nb O O O O O Sr", "tags": "0111010000010110100011110101010100000000111101111010001110010101110110011122112221212211122212112211221222211112112111221212121112222212112211211111111111111111111111111", "positions_angstrom": [[0.079, 10.281, 7.397], [8.335, 2.654, 12.386], [8.59, 4.893, 10.806], [0.917, 3.469, 9.55], [1.404, 2.57, 7.193], [6.87, 3.623, 8.759], [5.028, 10.358, 6.761], [2.867, 2.865, 5.083], [10.083, 4.404, 7.417], [9.795, 4.608, 5.805], [2.537, 8.238, 8.166], [8.286, 3.846, 9.555], [1.362, 2.436, 5.572], [9.522, 10.353, 11.669], [4.02, 8.931, 10.79], [9.0, 10.304, 5.238], [1.336, 6.682, 9.94], [5.268, 10.115, 8.34], [1.043, 3.939, 7.993], [8.203, 4.44, 5.454], [8.632, 9.414, 9.343], [7.832, 6.273, 10.438], [1.725, 1.823, 11.363], [0.518, 9.082, 9.722], [4.459, 1.349, 6.458], [3.814, 8.663, 13.556], [0.972, 0.906, 5.181], [5.918, 7.794, 9.469], [0.024, 10.211, 5.76], [3.338, 4.009, 11.706], [4.045, 9.175, 6.228], [5.946, 1.441, 10.82], [6.815, 3.069, 7.237], [0.403, 8.743, 5.238], [2.076, 5.134, 7.598], [9.358, 0.05, 8.449], [3.682, 5.298, 7.82], [0.218, 3.483, 5.045], [10.279, 6.094, 5.356], [7.656, 1.917, 5.118], [6.31, 6.296, 9.942], [9.326, 9.337, 14.628], [7.94, 4.205, 12.14], [4.408, 1.613, 11.323], [0.621, 7.326, 5.978], [3.71, 5.367, 9.442], [7.074, 1.783, 11.906], [5.298, 9.272, 9.767], [6.158, 10.352, 10.604], [2.228, 7.192, 5.768], [3.217, 8.267, 12.048], [4.264, 2.882, 5.929], [7.805, 0.562, 5.983], [8.265, 0.832, 7.528], [0.34, 2.215, 10.43], [6.059, 2.48, 9.58], [6.211, 5.138, 8.769], [6.435, 10.212, 5.979], [4.238, 3.925, 7.186], [3.86, 5.396, 11.042], [4.31, 6.599, 7.067], [3.108, 6.605, 11.867], [3.308, 7.849, 6.777], [3.168, 2.408, 11.964], [1.12, 7.842, 8.856], [10.109, 1.203, 9.41], [7.058, 3.302, 5.666], [9.636, 9.174, 10.66], [5.426, 5.778, 11.218], [5.545, 3.432, 5.05], [0.199, 7.421, 7.563], [8.493, 2.276, 13.966], [10.132, 9.754, 17.998], [2.018, 5.522, 18.06], [4.207, 3.746, 22.429], [0.325, 3.749, 23.904], [5.98, 8.985, 19.869], [3.309, 7.23, 18.554], [5.622, 5.501, 21.946], [3.092, 5.496, 22.141], [2.767, 0.244, 23.952], [3.54, 10.419, 16.194], [6.87, 1.995, 23.53], [0.687, 5.462, 19.756], [8.344, 5.496, 22.142], [6.871, 8.994, 23.53], [3.267, 2.059, 13.583], [1.83, 0.253, 19.996], [5.85, 3.289, 14.629], [8.016, 7.244, 23.954], [5.576, 3.749, 23.902], [5.62, 1.999, 21.944], [3.339, 3.81, 18.411], [1.622, 8.993, 23.531], [1.375, 8.201, 15.353], [9.757, 3.736, 20.317], [1.621, 5.495, 23.532], [4.208, 7.246, 22.431], [8.132, 3.662, 16.508], [1.803, 1.777, 17.963], [1.621, 1.995, 23.53], [0.325, 0.248, 23.903], [4.455, 3.745, 20.24], [9.458, 3.746, 22.43], [9.457, 7.247, 22.43], [0.325, 7.25, 23.906], [0.37, 2.0, 21.946], [9.798, 5.348, 18.318], [9.731, 0.262, 20.271], [8.445, 7.113, 18.536], [5.859, 5.5, 19.859], [3.094, 8.995, 22.142], [9.598, 7.793, 11.545], [8.376, 3.791, 18.65], [8.017, 0.244, 23.952], [9.803, 2.13, 18.394], [8.419, 0.332, 18.629], [4.523, 5.46, 18.335], [2.766, 7.242, 23.954], [3.093, 1.997, 22.141], [4.47, 7.206, 20.274], [8.343, 8.996, 22.142], [3.338, 0.136, 18.518], [2.767, 3.745, 23.955], [9.752, 7.38, 20.076], [9.457, 0.246, 22.428], [4.479, 0.238, 20.283], [5.807, 1.99, 19.848], [6.979, 3.749, 20.117], [4.206, 0.246, 22.429], [5.575, 0.25, 23.902], [0.372, 5.5, 21.947], [8.343, 1.997, 22.14], [5.574, 7.249, 23.905], [0.697, 9.042, 19.738], [0.372, 8.999, 21.946], [0.755, 6.08, 13.488], [4.378, 1.951, 18.39], [6.872, 5.495, 23.531], [5.622, 8.999, 21.947], [4.614, 8.997, 18.417], [7.004, 7.226, 20.086], [8.017, 3.745, 23.954], [0.676, 1.989, 19.904], [6.997, 0.265, 20.106], [1.804, 3.687, 19.826], [10.253, 9.033, 16.057], [7.556, 8.997, 18.338], [9.805, 2.494, 11.676], [0.524, 5.613, 15.886], [9.474, 7.442, 16.749], [3.577, 3.352, 16.336], [3.194, 8.775, 15.398], [0.495, 3.175, 15.738], [10.111, 5.198, 11.136], [0.879, 0.288, 15.64], [0.611, 6.711, 11.814], [2.092, 8.934, 18.166], [0.332, 1.71, 16.688], [5.908, 1.176, 15.884], [7.546, 2.204, 15.619], [8.826, 0.956, 16.412], [4.471, 2.275, 15.167], [1.649, 8.599, 12.176], [3.791, 7.434, 16.416], [7.226, 2.006, 18.305], [1.765, 7.23, 19.974], [7.263, 5.505, 18.299], [0.6, 0.221, 13.166]]}, "structure_after_r2SCAN": {"cell_angstrom": [10.5, 10.5, 29.0], "elements": "O Si Si O O Si Si O O Si O O Si O O O O O Si O O O O O O O O O Si O O Si O O O Si Si O O O Si O O O Si O O Si O O Si Si Si O Si O O O O Si O O Si Si Si O Si Si O O O O O O Hf O Hf Hf O O O O Hf Hf O Hf O O O O O O Hf Hf O O Hf Hf O O Hf O O Hf Hf O O O O Hf Hf O O Hf O O Hf O O O O O Hf O O Hf O Hf O Hf O O O O Hf O O O Hf O O O O Hf O O Nb O O Sr O O Nb O O O Nb O Nb O Nb O Nb O O O O O Sr", "tags": "0111010000010110100011110101010100000000111101111010001110010101110110011122112221212211122212112211221222211112112111221212121112222212112211211111111111111111111111111", "positions_angstrom": [[0.079, 10.281, 7.397], [8.456, 2.569, 12.32], [8.615, 4.861, 10.788], [0.987, 3.486, 9.542], [1.404, 2.57, 7.193], [6.894, 3.614, 8.748], [5.028, 10.358, 6.761], [2.867, 2.865, 5.083], [10.083, 4.404, 7.417], [9.795, 4.608, 5.805], [2.537, 8.238, 8.166], [8.306, 3.813, 9.55], [1.362, 2.436, 5.572], [9.466, 10.368, 11.592], [4.016, 8.982, 10.761], [9.0, 10.304, 5.238], [1.393, 6.67, 9.902], [5.268, 10.115, 8.34], [1.043, 3.939, 7.993], [8.203, 4.44, 5.454], [8.616, 9.399, 9.304], [7.839, 6.235, 10.45], [1.845, 1.821, 11.294], [0.488, 9.048, 9.713], [4.459, 1.349, 6.458], [3.648, 8.862, 13.507], [0.972, 0.906, 5.181], [5.918, 7.775, 9.485], [0.024, 10.211, 5.76], [3.392, 4.016, 11.7], [4.045, 9.175, 6.228], [6.025, 1.405, 10.769], [6.815, 3.069, 7.237], [0.403, 8.743, 5.238], [2.076, 5.134, 7.598], [9.358, 0.05, 8.449], [3.682, 5.298, 7.82], [0.218, 3.483, 5.045], [10.279, 6.094, 5.356], [7.656, 1.917, 5.118], [6.328, 6.274, 9.937], [9.486, 9.29, 14.19], [8.07, 4.139, 12.156], [4.488, 1.604, 11.236], [0.621, 7.326, 5.978], [3.736, 5.38, 9.442], [7.156, 1.762, 11.845], [5.313, 9.265, 9.755], [6.219, 10.31, 10.591], [2.228, 7.192, 5.768], [3.178, 8.317, 11.993], [4.264, 2.882, 5.929], [7.805, 0.562, 5.983], [8.265, 0.832, 7.528], [0.44, 2.206, 10.368], [6.115, 2.436, 9.533], [6.235, 5.125, 8.76], [6.435, 10.212, 5.979], [4.238, 3.925, 7.186], [3.898, 5.416, 11.043], [4.31, 6.599, 7.067], [3.187, 6.657, 11.853], [3.308, 7.849, 6.777], [3.283, 2.406, 11.913], [1.123, 7.841, 8.837], [10.162, 1.202, 9.379], [7.058, 3.302, 5.666], [9.593, 9.153, 10.632], [5.473, 5.73, 11.22], [5.545, 3.432, 5.05], [0.199, 7.421, 7.563], [8.723, 2.044, 13.842], [10.386, 9.432, 17.814], [2.41, 5.55, 17.736], [4.631, 3.785, 22.081], [0.75, 3.788, 23.555], [6.348, 9.021, 19.521], [3.71, 7.282, 18.164], [6.047, 5.54, 21.598], [3.517, 5.535, 21.793], [3.191, 0.284, 23.604], [3.83, 10.687, 15.943], [7.295, 2.034, 23.181], [1.09, 5.508, 19.416], [8.768, 5.535, 21.793], [7.296, 9.033, 23.181], [3.492, 2.021, 13.516], [2.234, 0.274, 19.679], [6.227, 3.019, 14.582], [8.44, 7.283, 23.605], [6.0, 3.788, 23.553], [6.044, 2.038, 21.596], [3.738, 3.898, 18.084], [2.046, 9.032, 23.183], [1.38, 8.014, 15.3], [10.178, 3.765, 19.952], [2.046, 5.534, 23.184], [4.633, 7.285, 22.082], [8.602, 3.596, 16.216], [2.148, 1.736, 17.622], [2.046, 2.034, 23.181], [0.75, 0.288, 23.554], [4.871, 3.818, 19.898], [9.883, 3.785, 22.081], [9.882, 7.286, 22.081], [0.749, 7.289, 23.557], [0.795, 2.038, 21.598], [10.204, 5.421, 17.982], [10.151, 0.309, 19.94], [8.829, 7.18, 18.25], [6.266, 5.538, 19.507], [3.518, 9.034, 21.793], [9.536, 7.786, 11.525], [8.795, 3.826, 18.287], [8.441, 0.283, 23.604], [10.204, 2.11, 18.036], [8.819, 0.297, 18.34], [4.935, 5.529, 17.957], [3.191, 7.282, 23.606], [3.517, 2.036, 21.792], [4.879, 7.248, 19.914], [8.768, 9.035, 21.793], [3.732, 0.202, 18.196], [3.192, 3.784, 23.607], [10.171, 7.355, 19.807], [9.882, 0.286, 22.08], [4.9, 0.279, 19.944], [6.222, 2.023, 19.496], [7.386, 3.752, 19.74], [4.631, 0.285, 22.08], [5.999, 0.289, 23.554], [0.797, 5.539, 21.599], [8.768, 2.036, 21.791], [5.999, 7.288, 23.557], [1.106, 9.058, 19.413], [0.796, 9.038, 21.597], [0.83, 5.992, 13.306], [4.765, 2.016, 18.081], [7.296, 5.534, 23.183], [6.046, 9.038, 21.598], [4.979, 9.042, 18.075], [7.402, 7.264, 19.776], [8.442, 3.784, 23.606], [1.077, 2.014, 19.552], [7.401, 0.314, 19.793], [2.208, 3.708, 19.473], [10.225, 8.965, 15.712], [7.847, 9.029, 18.031], [9.933, 2.471, 11.622], [0.646, 5.496, 15.58], [9.393, 7.375, 16.278], [3.893, 3.322, 16.066], [3.068, 8.977, 15.334], [0.849, 2.947, 15.29], [10.139, 5.202, 11.016], [1.269, 0.004, 15.402], [0.588, 6.738, 11.7], [2.484, 9.04, 17.749], [0.707, 1.568, 16.347], [6.257, 0.978, 15.828], [7.778, 2.094, 15.502], [9.274, 0.693, 16.171], [4.71, 2.037, 15.08], [1.601, 8.605, 12.06], [3.965, 7.616, 16.07], [7.628, 1.992, 17.905], [2.186, 7.292, 19.585], [7.682, 5.543, 17.994], [0.628, 0.309, 12.975]]}, "run_times": ["melt and quench of 2 cells with the learned potential PET-MAD, 64 runs (169 atoms): 2,205 to 4,944 s each on 4 vCPUs (AMD EPYC, Intel Xeon).", "r²SCAN relaxation, 128 runs (169 atoms): 111 to 1,099 s each on 16 vCPUs (AMD EPYC, Intel Xeon).", "HSE06 single point, 4 runs (169 atoms): 455 to 618 s each on 16 vCPUs (AMD EPYC)."]}